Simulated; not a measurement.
{"formula": "Ca4Co2NiC5", "space_group": "C2/m", "property": "orbital make-up of the electronic states", "method": {"name": "r²SCAN, with Löwdin's projections of the states", "program": "our DFT code", "known_error": "In our tests on 61 crystals, our DFT code and VASP agreed within 0.05 eV on a centre and 1 point on a share nine times in ten, but another choice of orbitals often changes a share by 10 to 60% of itself, and typically moves a centre by 0.1 eV, or by 0.3 for an early metal's d and 0.7 for a metal's p."}, "notes": ["Our DFT code projects the states on free atoms' orbitals, made orthogonal by Löwdin's method, and our own script averages over energy, so counts and shares are approximate.", "A shell's centre is the mean energy of the middle 80% of its filled states, over all its element's atoms, and its marks are the means around their 10% and 90% points. Its count includes its share of the bonds, so a formally empty shell has one too.", "Energies are from the Fermi level, and states are counted down to −12 eV, or −17 for C 2p. A shell may have gaps between its marks, so its centre is a mean and needn't be a level. Weight in a distant band can pull a mark far out, and the centre too.", "Densities of states are of both spins, and are converged to about 5%, except beside narrow peaks and in dips. Those at the Fermi level are averaged over about 0.1 eV, so beside a steep edge they take in its tail.", "The rest of the states lies in shells that aren't named, such as most elements' outer s, or in no orbital, as between the atoms. Most metals' empty p shells aren't projected on, so their neighbours' counts and shares take in part of that weight.", "The empty d shell of Ca is projected on for the shares, and not for the counts.", "The d shell of Ca is wide enough to take in part of the neighbours' states, so its weight at the Fermi level can be too high.", "The remaining notes are on the crystal's structure and ground state.", "r²SCAN puts the magnetic metals Cr, Fe and Co too low in energy beside many of their compounds, so one that has been made can seem unstable, most of all where that element is among its competing phases.", "r²SCAN can give a metal moments that are too large, or that the real one lacks, and can choose the wrong order."], "caution": "The crystal's structure or ground state is in some doubt; see the notes after the results.", "structure": {"cell": {"a": 11.027, "b": 3.697, "c": 9.854, "beta": 112.33}, "sites": [["Ca", "4i", 0.1004, 0, 0.4002], ["Ca", "4i", 0.256, 0, 0.8362], ["Co", "4i", 0.4592, 0, 0.161], ["Ni", "2a", 0, 0, 0], ["C", "2b", 0, 0.5, 0], ["C", "4i", 0.3281, 0, 0.3882], ["C", "4i", 0.3981, 0, 0.3081]], "relaxed_in": "r²SCAN", "starting_structure": "a calculated one, made by putting other elements into a structure from the Materials Project or the Crystallography Open Database and relaxing it with the learned potential PET-OMat"}, "values": {"filled_shells": {"Co 3d": {"electrons_per_atom": 7.9, "centre_eV": -1.46, "lower_mark_eV": -3.9, "upper_mark_eV": -0.4}, "Ni 3d": {"electrons_per_atom": 8.7, "centre_eV": -1.81, "lower_mark_eV": -3.9, "upper_mark_eV": -0.6}, "C 2p": {"electrons_per_atom": 3.5, "centre_eV": -4.4, "lower_mark_eV": -8.4, "upper_mark_eV": -1.6}}, "states_at_the_fermi_level_per_eV_per_atom": 0.33, "mean_states_per_eV_per_atom_in_ranges_from_the_fermi_level": {"−1.5 to 0 eV": 0.86, "−0.3 to 0 eV": 0.54, "0 to 0.3 eV": 0.15, "0 to 1.5 eV": 0.3}, "shares_at_the_fermi_level_percent": {"Co 3d": 34, "C 2p": 26, "Ca 3d": 14, "Ni 3d": 13, "the rest": 13}, "states_at_the_fermi_level_per_eV_per_atom_of_its_element": {"Ca 3d": 0.14, "Co 3d": 0.69, "Ni 3d": 0.5, "C 2p": 0.21}}, "ground_state": {"method": "r²SCAN", "program": "our DFT code", "energy_above_hull_meV_per_atom": 66, "magnetic_order": "antiferromagnetic", "kind_of_order_is_decided_in_this_method": false}, "notes_on_the_results": {"notes": ["Within 1.5 eV of the Fermi level the density of states, per eV and atom and averaged over about 0.1 eV, is highest (1.25) at the lower end of that range. Within 1.5 eV of the Fermi level it is lowest (0.11) at +0.20 eV.", "The remaining notes are on the crystal's structure and ground state.", "The magnetic order is undecided, since the lowest states are too close to rank with confidence."]}, "run_times": {"this_property": ["Our DFT code, r²SCAN single point with density of states, 2 runs (24 atoms, 400 k-points, 1,944-point k-mesh for the density of states, spin-polarised): 8.1 to 19 min each on 16 vCPUs.", "Of these, the runs added for the analysis of the shells (methods run: r²SCAN) used 2.2 vCPU-hours.", "Of these, the runs added for the analysis of the Fermi level (methods run: r²SCAN) used 5.0 vCPU-hours.", "A calculation may also rest on runs that weren't added for it."]}}